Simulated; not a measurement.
{"formula": "Ag2CuNpO6", "space_group": "C2/m", "property": "Mössbauer parameters", "of": {"nucleus": "237Np"}, "method": {"name": "r²SCAN", "program": "dft", "known_error": "In our tests its isomer shifts missed 6 measured ones by 6 mm/s on average, of a range of 92."}, "notes": ["The isomer shift is against NpAl₂, from the density at the nucleus by a straight line that is fitted to the measured shifts of 6 sites. So few sites, of which only one is in a metal, make the known error itself unsure. The one of Np(VI) was missed by 16 mm/s when it was left out of the fit. We haven't compared this nucleus's calculated couplings with measured ones.", "Spin–orbit coupling is left out, which can move the gradients at and beside Np. In our tests it moved some heavy elements' by next to nothing, and Bi's in Bi₂Se₃ by over half.", "The remaining notes are on the crystal's structure and ground state.", "r²SCAN+U can choose the wrong magnetic order, or give one to a crystal that really has none."], "caution": "Some of these results are doubtful; see the notes after them.", "structure": {"cell": {"a": 10.691, "b": 5.526, "c": 4.916, "beta": 114.63}, "sites": [["Ag", "4i", 0.2314, 0, 0.685], ["Cu", "2a", 0, 0, 0], ["Np", "2d", 0, 0.5, 0.5], ["O", "4i", 0.3273, 0, 0.1827], ["O", "8j", 0.0756, 0.2319, 0.2971]], "relaxed_in": "r²SCAN+U (U = 3 eV on Cu)", "starting_structure": "a calculated one from the Alexandria database"}, "values": {"sites": {"Np": {"isomer_shift_mm_per_s": -75, "quadrupole_coupling_mm_per_s": null}}}, "ground_state": {"method": "r²SCAN+U", "program": "dft", "energy_above_hull_meV_per_atom": 78, "magnetic_order": "ferrimagnetic", "kind_of_order_is_decided_in_this_method": false}, "notes_on_the_results": {"notes": ["The parameters are for atoms at rest. They are calculated with harder PAW data than usual. Velocities are for the γ ray of 59.54 keV. They are calculated without the U, on the structure that r²SCAN+U gave. The coupling is eQVzz, for the ground level's tabulated quadrupole moment Q of +3886 mb (Stone, IAEA, INDC(NDS)-0833, 2021).", "At Np the calculation gives a quadrupole coupling eQVzz of +183.03 mm/s, from Vzz = +93.5 towards a neighbouring O and η = 0.02, with Vzz in 10²¹ V/m².", "No quadrupole coupling is given as a value, since the f shell may be partly filled, and this calculation can't be relied on for which of its orbitals are filled.", "By the DFT code in r²SCAN the crystal is a metal, with moments of up to 0.00 μB, so these values are of another state than the DFT code's in r²SCAN+U.", "The remaining notes are on the crystal's structure and ground state.", "The magnetic order is undecided, since the lowest states are too close to rank with confidence.", "The electrons with a U may settle in several states, and this is the lowest that a search found in this cell.", "The crystal comes out as a metal with its U, which suits insulators: a U favours moments, and an order of charges or orbitals that would open a gap can be missed."]}, "run_times": {"this_property": ["r²SCAN single point (10 atoms, 72 k-points, spin-polarised): 37 s on 4 vCPUs (Intel Xeon).", "r²SCAN single point, 2 runs (10 atoms, 750 k-points, spin-polarised): 97 s to 3.1 min each on 16 vCPUs (Intel Xeon).", "r²SCAN single point with electric field gradients, 2 runs (10 atoms, 800 eV cutoff): 81 s (1,440 k-points) and 2.9 min (3,456 k-points) on 16 vCPUs (Intel Xeon).", "Together these used 2.4 vCPU-hours."]}}